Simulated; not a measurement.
{"formula": "Ba2ZnSi2O7", "space_group": "C2/c", "property": "refractive index and optical absorption", "method": {"name": "r²SCAN by independent particles, moved to HSE06's gap, without excitons, local fields, phonons or spin–orbit coupling", "program": "dft", "known_error": "In our tests on 54 crystals with direct gaps over 1.2 eV, it missed the refractive index measured below the gap by 3% on average, while Abbe numbers were about a quarter too high, and absorption near the edge was often only half the measured."}, "notes": ["The remaining notes are on the crystal's structure and ground state.", "The gap in r²SCAN is typically 20 to 30% too narrow, by our tests."], "values": {"refractive_index_at_long_wavelengths": 1.7, "electronic_permittivity": 2.9, "refractive_index_at_589_nm": 1.72, "refractive_index_at_589_nm_by_polarisation": {"at 47° from a": 1.71, "at 26° from c": 1.72, "along b": 1.73}, "birefringence_at_long_wavelengths": 0.017, "birefringence_at_589_nm": 0.017, "abbe_number": 61, "onset_of_direct_absorption_at_1_per_μm_eV": 6.38, "onset_above_band_gap_eV": 0.46, "onset_of_direct_absorption_at_10_per_μm_eV": 7.2, "direct_absorption_at_589_nm_per_μm": 0, "efficiency_of_an_ideal_solar_cell_0.5_μm_thick_by_direct_absorption_percent": 0.0}, "structure": {"cell": {"a": 8.44, "b": 10.74, "c": 8.447, "beta": 111.06}, "sites": [["Ba", "8f", 0.2263, 0.0424, 0.4737], ["Zn", "4e", 0, 0.7416, 0.25], ["Si", "8f", 0.1141, 0.2817, 0.1371], ["O", "4e", 0, 0.3333, 0.25], ["O", "8f", 0.0285, 0.3524, 0.9555], ["O", "8f", 0.1093, 0.1323, 0.1322], ["O", "8f", 0.199, 0.1573, 0.7649]], "relaxed_in": "r²SCAN", "starting_structure": "a measured one from the Crystallography Open Database"}, "ground_state": {"method": "r²SCAN", "program": "dft", "energy_above_hull_meV_per_atom": 0, "magnetic_order": "none"}, "notes_on_the_results": {"notes": ["Every transition is moved up by 1.15 eV, which makes the least direct gap 6.06 eV, as in HSE06. The band gap in HSE06 is 5.92 eV, and without phonons nothing is absorbed between the two.", "The transition across r²SCAN's least direct gap, at Γ, is weak: its Kane energy 2|p|²/m is 0.55 eV, as a mean over polarisations. The first transition at that point whose mean Kane energy is 1 eV or more lies 0.56 eV higher.", "Direct absorption that is under 1 per μm, but can still matter in a thick piece, begins at the least direct gap of 6.06 eV.", "Some polarisation reaches 1 per μm at 6.15 eV, and at 6.61 eV all of them do, a spread of 0.46 eV.", "Up to 13 eV, the mean ε₂, smoothed, has a peak of 3.2 at 10.1 eV.", "The onsets share the error of HSE06's gap. In our tests on crystals other than halides to which it gave 4 to 6 eV, HSE06 missed 14 measured band gaps by 0.4 eV on average, nearly always too narrow, and 28 edges of absorption by as much, either way."]}, "run_times": {"this_property": ["HSE06 single point with band energies (24 atoms, 18 k-points, bands at 1 k-point): 41 s on 16 vCPUs (AMD EPYC).", "r²SCAN single point with independent-particle optics, 2 runs (24 atoms, 48 k-points): 17 s (1 k-point for the optics, 67 empty bands) and 6.0 min (95 empty bands) on 4 vCPUs (AMD EPYC).", "Together these used 36 vCPU-minutes."]}}